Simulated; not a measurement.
{"formula": "Cs2YbBr4", "space_group": "I4/mmm", "property": "refractive index and optical absorption", "method": {"name": "r²SCAN+rVV10 by independent particles, moved to HSE06's gap, without excitons, local fields, phonons or spin–orbit coupling", "program": "dft", "known_error": "We have no test on compounds of ytterbium, and in our tests on 54 other crystals with direct gaps over 1.2 eV, it missed the refractive index measured below the gap by 3% on average."}, "notes": ["The onsets share the error of HSE06's gap. In our tests on two compounds of divalent ytterbium, HSE06's gap without spin–orbit coupling was 0.3 and 0.85 eV narrower than the measured one.", "HSE06 puts ytterbium's filled 4f levels too high, so a gap that starts from them is too narrow, and far too narrow with the coupling.", "The remaining notes are on the crystal's structure and ground state.", "r²SCAN binds trivalent Yb too weakly, by about 0.6 eV for each Yb atom beyond its usual error, and divalent YbCl₂ by 0.4, in our tests against measurement.", "r²SCAN puts ytterbium's filled 4f states too high, so the real gap may be much wider than r²SCAN's.", "The ground state's two gaps alone don't show whether spin–orbit coupling has inverted the bands.", "With spin–orbit coupling a gap in r²SCAN+rVV10 is usually too narrow, unless the bands are inverted, so it needn't be nearer the real one than the gap without."], "caution": "Some of these results are doubtful; see the notes after them.", "values": {"refractive_index_at_long_wavelengths": 1.68, "electronic_permittivity": 2.81, "refractive_index_at_589_nm": 1.71, "refractive_index_at_589_nm_by_polarisation": {"across c": 1.72, "along c": 1.7}, "birefringence_at_long_wavelengths": 0.014, "birefringence_at_589_nm": 0.024, "abbe_number": 22, "onset_of_direct_absorption_at_1_per_μm_eV": 3.29, "onset_above_band_gap_eV": 0.43, "onset_of_direct_absorption_at_10_per_μm_eV": 4.1, "direct_absorption_at_589_nm_per_μm": 0, "efficiency_of_an_ideal_solar_cell_0.5_μm_thick_by_direct_absorption_percent": 3.2}, "structure": {"cell": {"a": 5.609, "c": 17.882}, "sites": [["Cs", "4e", 0, 0, 0.3588], ["Yb", "2a", 0, 0, 0], ["Br", "4c", 0, 0.5, 0], ["Br", "4e", 0, 0, 0.1605]], "relaxed_in": "r²SCAN+rVV10", "starting_structure": "a calculated one from the Open Quantum Materials Database"}, "ground_state": {"method": "r²SCAN+rVV10", "program": "dft", "energy_above_hull_meV_per_atom": 8, "magnetic_order": "none"}, "notes_on_the_results": {"notes": ["The shift to HSE06's gap, of 2.15 eV, is probably set by d or f levels. It would then be false for the other transitions, and this spectrum far from the real one.", "Every transition is moved up by 2.15 eV, which makes the least direct gap 2.86 eV, as in HSE06. That is also its band gap.", "The transition across r²SCAN+rVV10's least direct gap, at Γ, is weak: its Kane energy 2|p|²/m is 0.04 eV, as a mean over polarisations (0.04 across c and 0.05 along c). That is summed over the 3 transitions within about 0.03 eV of the lowest. No transition at that point up to 3.0 eV higher has a mean Kane energy of 1 eV.", "Direct absorption that is under 1 per μm, but can still matter in a thick piece, begins at the least direct gap of 2.86 eV.", "Some polarisation reaches 1 per μm at 3.29 eV, and at 3.76 eV all of them do, a spread of 0.48 eV. By axis, it is first reached at 3.29 eV across c and 3.76 eV along c.", "Up to 10 eV, the mean ε₂, smoothed by 0.1 eV, has peaks of 1.1 at 4.2 eV, 4.0 at 8.7 eV and 3.9 at 9.8 eV.", "Sunlight (AM1.5G) offers 2.6 mA/cm² above the band gap of 2.86 eV, of which a film 500 nm thick on a mirror, with no reflection at its front, absorbs 1.4. With only the radiative loss of a perfect absorber with that gap, a film's efficiency would be 3.2%. That is as uncertain as the absorption near the edge.", "The shift exceeds the gap that it corrects, so the strength of the absorption near the edge is uncertain. r²SCAN+rVV10 misplaces the f levels of Yb, so the transitions from or to them are unreliable.", "Spin–orbit coupling, which is left out, narrows the least direct gap by 0.62 eV, and may move the onsets by as much. The Abbe number would be lower, with the edge so near to blue light. A solar cell's efficiency could be far from this one."]}, "run_times": {"this_property": ["HSE06 single point with band energies (7 atoms, 75 k-points, bands at 4 k-points): 1.7 min on 16 vCPUs (Intel Xeon).", "r²SCAN+rVV10 single point with independent-particle optics (7 atoms, 147 k-points, 88 bands, k·p interpolation between the k-points): 71 s on 4 vCPUs (Intel Xeon).", "r²SCAN+rVV10 single point with independent-particle optics (7 atoms, 147 k-points, 1 k-point for the optics, 18 empty bands): 37 s on 4 vCPUs (Intel Xeon).", "Together these used 35 vCPU-minutes."]}}